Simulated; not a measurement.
{"formula": "SrBiSbO6", "space_group": "P-31c", "property": "orbital make-up of the electronic states", "method": {"name": "r²SCAN, with Löwdin's projections of the states", "program": "our DFT code", "known_error": "In our tests on 61 crystals, our DFT code and VASP agreed within 0.05 eV on a centre and 1 point on a share nine times in ten, but another choice of orbitals often changes a share by 10 to 60% of itself, and typically moves a centre by 0.1 eV, or by 0.3 for an early metal's d and 0.7 for a metal's p."}, "notes": ["Our DFT code projects the states on free atoms' orbitals, made orthogonal by Löwdin's method, and our own script averages over energy, so counts and shares are approximate.", "A shell's centre is the mean energy of the middle 80% of its filled states, over all its element's atoms, and its marks are the means around their 10% and 90% points. Its count includes its share of the bonds, so a formally empty shell has one too.", "What a shell has below the lowest energy that is counted, as in the 2s bands of N, O and F, is left out, so its count can be short.", "Energies are from the valence-band top, and states are counted down to −12 eV, or −17 for Bi 6s and Sb 5s. A shell may have gaps between its marks, so its centre is a mean and needn't be a level. Weight in a distant band can pull a mark far out, and the centre too.", "The shares of the highest filled and the lowest empty state are means over any states that are degenerate with them. Those within 0.3 eV can differ, since a flatter band nearby can outweigh that state.", "The rest of the states lies in shells that aren't named, such as most elements' outer s, or in no orbital, as between the atoms. Most metals' empty p shells aren't projected on, so their neighbours' counts and shares take in part of that weight.", "The empty d shell of Sr is projected on for the shares, and not for the counts.", "The d shell of Sr is wide enough to take in part of the neighbours' states, so its weight in the filled states can be too high.", "These states are calculated without spin–orbit coupling, which would split Bi 6p and Sb 5p.", "The remaining notes are on the crystal's structure and ground state.", "The gap in r²SCAN is typically 20 to 30% too narrow, by our tests."], "structure": {"cell": {"a": 5.435, "c": 10.744}, "sites": [["Sr", "2b", 0, 0, 0], ["Bi", "2c", "1/3", "2/3", 0.25], ["Sb", "2d", "2/3", "1/3", 0.25], ["O", "12i", 0.0151, 0.3814, 0.6445]], "relaxed_in": "r²SCAN", "starting_structure": "a calculated one from the Alexandria database"}, "values": {"filled_shells": {"Bi 6s": {"electrons_per_atom": 1.0, "centre_eV": -8.44, "lower_mark_eV": -9.1, "upper_mark_eV": -6.8}, "Bi 6p": {"electrons_per_atom": 1.1, "centre_eV": -3.5, "lower_mark_eV": -4.5, "upper_mark_eV": -2.0}, "Sb 5s": {"electrons_per_atom": 0.7, "centre_eV": -7.08, "lower_mark_eV": -9.0, "upper_mark_eV": -6.2}, "Sb 5p": {"electrons_per_atom": 1.0, "centre_eV": -3.77, "lower_mark_eV": -4.5, "upper_mark_eV": -2.4}, "O 2p": {"electrons_per_atom": 5.0, "centre_eV": -1.62, "lower_mark_eV": -4.6, "upper_mark_eV": -0.2}}, "shares_within_0.3_eV_of_the_valence_band_top_percent": {"O 2p": 97, "Sr 4d": 1, "the rest": 2}, "shares_within_0.3_eV_of_the_conduction_band_bottom_percent": {"O 2p": 46, "Bi 6s": 22, "Sb 5s": 5, "the rest": 27}, "shares_of_the_highest_filled_state_percent": {"O 2p": 98, "Sr 4d": 1, "the rest": 2}, "shares_of_the_lowest_empty_state_percent": {"O 2p": 42, "Bi 6s": 21, "Sb 5s": 5, "the rest": 33}}, "ground_state": {"method": "r²SCAN", "program": "our DFT code", "energy_above_hull_meV_per_atom": 14, "magnetic_order": "none"}, "run_times": {"this_property": ["Our DFT code, r²SCAN single point with density of states, 2 runs (18 atoms, 108 k-points, 864-point k-mesh for the density of states): 15 to 23 s each on 16 vCPUs (AMD EPYC).", "Of these, the runs added for the analysis of the shells (methods run: r²SCAN) used 4.0 vCPU-minutes.", "Of these, the runs added for the analysis of the band edges (methods run: r²SCAN) used 6.1 vCPU-minutes.", "A calculation may also rest on runs that weren't added for it."]}}